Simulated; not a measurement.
{"formula": "CsAg3Se2", "space_group": "C2/m", "property": "Seebeck coefficient against doping and temperature", "of": {"carriers": "holes"}, "method": {"name": "Boltzmann equation at a constant relaxation time, on r²SCAN's bands with spin–orbit coupling and without rVV10", "program": "The DFT code and BoltzTraP2 26.3.1", "known_error": "In our tests on 18 doped crystals with gaps under 1 eV in r²SCAN, it missed 76 measured coefficients by 24 μV/K in the median, and nine in ten by under 100."}, "notes": ["BoltzTraP2 interpolated the bands from 267 k-points that symmetry leaves distinct, and misses further points near the edges by about 1 meV.", "The undoped values hang on the gap, and the coefficient above all on the assumption that electrons and holes have the same relaxation time. At 300 K they hold only for a perfect crystal, since a real one's defects can outnumber so few carriers. At 300 K the coefficient can be tens of μV/K off, since the sums count no state over 18 kT from the Fermi level.", "Each mass is that of one parabolic band with as many holes and the same conductivity or Seebeck coefficient. Those are of the holes alone, and count the undoped crystal's own among them.", "While one sign of carrier conducts, the coefficient depends on how the relaxation time changes with energy, and not on its length. The second set of values has scattering in proportion to the density of states, which in doped crystals missed measurements by more, nearly always falling short, and sometimes had the wrong sign.", "The highest power factor is sought among the dopings of 10¹⁷ to 10²¹ per cm³ that give the coefficient the carriers' own sign, and leave the Fermi level within 0.5 eV of the gap.", "Doping only moves the Fermi level in the static crystal's bands, which is crude at 10²¹ per cm³. Phonon drag and polarons are left out, and whether the crystal can be so doped or so heated isn't calculated.", "The remaining notes are on the crystal's structure and ground state.", "r²SCAN+rVV10 puts Cu's and Ag's filled d levels too high, so such a compound's gap is typically 0.6 to 1.1 eV too narrow, and can close."], "caution": "Some of these results are doubtful; see the notes after them.", "structure": {"cell": {"a": 16.583, "b": 4.377, "c": 9.137, "beta": 112.23}, "sites": [["Cs", "4i", 0.138, 0, 0.0459], ["Ag", "4i", 0.0573, 0, 0.4051], ["Ag", "4i", 0.3112, 0, 0.5573], ["Ag", "4i", 0.4128, 0, 0.3638], ["Se", "4i", 0.1948, 0, 0.6879], ["Se", "4i", 0.4767, 0, 0.776]], "relaxed_in": "r²SCAN+rVV10", "starting_structure": "a measured one from the Crystallography Open Database"}, "values": {"net_doping_per_cm3": [1e+18, 1e+19, 1e+20, 1e+21], "seebeck_coefficient_microvolt_per_K": {"300 K": [549, 352, 164, 47], "600 K": [346, 433, 244, 93], "900 K": [-121, 262, 297, 132]}, "seebeck_coefficient_with_scattering_by_density_of_states_microvolt_per_K": {"300 K": [500, 304, 126, 10], "600 K": [-382, 307, 194, 41], "900 K": [-283, -278, 184, 75]}, "seebeck_coefficient_by_axis_microvolt_per_K": {"best conducting": {"300 K": [548, 350, 162, 37], "600 K": [496, 428, 236, 84], "900 K": [92, 380, 290, 126]}, "second": {"300 K": [551, 355, 175, 87], "600 K": [107, 470, 292, 126], "900 K": [-344, 137, 336, 154]}, "third": {"300 K": [573, 374, 179, 36], "600 K": [-249, 412, 250, 93], "900 K": [-226, -211, 276, 137]}}, "conductivity_over_relaxation_time_1e18_per_ohm_m_s": {"300 K": [0.039, 0.39, 3.5, 21], "600 K": [0.041, 0.29, 2.8, 20], "900 K": [0.32, 0.34, 2.3, 18]}, "conductivity_over_relaxation_time_by_axis_1e18_per_ohm_m_s": {"best conducting": {"300 K": [0.1, 1.0, 9.1, 47], "600 K": [0.089, 0.73, 6.9, 45], "900 K": [0.42, 0.7, 5.6, 42]}, "second": {"300 K": [0.012, 0.12, 1.0, 12], "600 K": [0.021, 0.11, 1.1, 12], "900 K": [0.28, 0.19, 1.1, 11]}, "third": {"300 K": [0.0043, 0.043, 0.43, 2.6], "600 K": [0.014, 0.038, 0.36, 2.6], "900 K": [0.27, 0.12, 0.31, 2.5]}}, "undoped_seebeck_coefficient_microvolt_per_K": {"300 K": -414, "600 K": -228, "900 K": -163}, "undoped_seebeck_coefficient_with_scattering_by_density_of_states_microvolt_per_K": {"300 K": -813, "600 K": -408, "900 K": -273}, "undoped_seebeck_coefficient_by_axis_microvolt_per_K": {"best conducting": {"300 K": 9, "600 K": 21, "900 K": 30}, "second": {"300 K": -738, "600 K": -441, "900 K": -341}, "third": {"300 K": -819, "600 K": -388, "900 K": -247}}, "undoped_conductivity_over_relaxation_time_1e18_per_ohm_m_s": {"300 K": 0.00014, "600 K": 0.042, "900 K": 0.35}, "undoped_conductivity_over_relaxation_time_by_axis_1e18_per_ohm_m_s": {"best conducting": {"300 K": 0.00019, "600 K": 0.055, "900 K": 0.43}, "second": {"300 K": 0.00011, "600 K": 0.037, "900 K": 0.32}, "third": {"300 K": 0.00011, "600 K": 0.035, "900 K": 0.3}}, "undoped_carriers_of_each_sign_per_cm3": {"300 K": 810000000000000.0, "600 K": 3.1e+17, "900 K": 3e+18}, "fermi_level_below_the_valence_band_top_eV": {"300 K": [-0.11, -0.05, 0.03, 0.18], "600 K": [-0.27, -0.15, -0.02, 0.17], "900 K": [-0.36, -0.27, -0.09, 0.14]}, "conductivity_mass_in_electron_masses": {"300 K": [0.72, 0.73, 0.8, 1.4], "600 K": [0.96, 0.97, 1.0, 1.4], "900 K": [1.2, 1.2, 1.2, 1.5]}, "seebeck_mass_in_electron_masses": {"300 K": [1.5, 1.5, 1.5, 1.6], "600 K": [1.5, 1.5, 1.5, 1.6], "900 K": [1.6, 1.6, 1.6, 1.7]}, "highest_power_factor_over_relaxation_time_1e10_W_per_m_K2_s": {"300 K": 9.4, "600 K": 19, "900 K": 33}, "doping_at_that_power_factor_per_cm3": {"300 K": 1e+20, "600 K": 3e+20, "900 K": 8e+20}, "seebeck_coefficient_at_that_power_factor_microvolt_per_K": {"300 K": 166, "600 K": 162, "900 K": 148}, "gap_of_these_bands_eV": 0.5}, "ground_state": {"method": "r²SCAN+rVV10", "program": "dft", "energy_above_hull_meV_per_atom": 0, "magnetic_order": "none"}, "notes_on_the_results": {"notes": ["The undoped crystal's own electrons and holes change the coefficient by 10 μV/K or more up to 10¹⁸ per cm³ at 600 K and up to 10¹⁹ at 900 K, and the second set's often at heavier doping and lower temperature too. Those values, of which some even have their sign reversed, hang on the gap, and on giving electrons and holes the same relaxation time. r²SCAN usually makes a gap too narrow. HSE06 gives these bands a gap of 0.94 eV.", "The bands have a gap of 0.50 eV, against a gap of 0.52 eV without spin–orbit coupling.", "Within 0.3 eV of their top, the valence bands have maxima at Γ (one valley) and at Γ (one valley, 0.13 eV lower).", "The values without an axis are for grains of all orientations side by side. In so low a symmetry the axes are the conductivity's principal ones, which are found anew at each doping and temperature. It can conduct under 5% as well along the third as it does at best, so the coefficient there is of little use, and a few carriers of the other sign can set it."]}, "run_times": {"this_property": ["r²SCAN single point, 2 runs (12 atoms): 7 s (36 k-points) and 70 s (144 k-points) on 4 vCPUs.", "r²SCAN single point with band energies, 3 runs (12 atoms, 80 k-points): from 18 s (bands at 11 k-points) to 32 s (bands at 142 k-points) on 4 vCPUs (Intel Xeon 6975P-C), summing to 76 s.", "r²SCAN+SOC single point with band energies, 2 runs (12 atoms, 80 k-points): 4 s (bands at 43 k-points) and 5 s (bands at 148 k-points) on one H100 GPU.", "r²SCAN+SOC single point with band energies (12 atoms, 80 k-points, bands at 108 k-points): 48 s on 16 vCPUs (AMD EPYC).", "BoltzTraP2, band interpolation and Boltzmann transport (12 atoms, 8 bands, 267 irreducible k-points): 4 s on 4 vCPUs (AMD EPYC).", "BoltzTraP2, band interpolation and search for valleys (12 atoms, 8 bands, 267 irreducible k-points): 3 s on 4 vCPUs (Intel Xeon).", "Together these used 23 vCPU-minutes and 9 s of an H100."]}}